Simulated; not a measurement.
{"series": "Ions by the loss of CO from M(CO)4(PF3), in the gas", "what_changes": "the central atom, M", "about": "These values are gathered from the members' own records, and the series may have further members that aren't given here. A pair of members is compared in the methods that have both. The methods disagree on it if two put it in opposite orders, each by more than any stated margin, and it's otherwise too close to tell if one is within that margin. Signs are counted likewise. A percentage is null where the mean size is within the margin. Agreement between methods doesn't show that they're right.", "quantities": [{"quantity": "the threshold at 0 K of dissociative ionisation, in eV", "methods_and_checks": ["A threshold is the least energy that an electron has to bring for the parts at rest, with no barrier or resonance calculated, and a negative one means that the step gives out energy. Single points in PySCF, in a triple-zeta basis with diffuse functions (quadruple zeta for CCSD(T)), on ωB97X-D3(BJ) structures, with a shared spin–orbit shift and, unless the value is vertical, zero-point energy. A member may never have been made. Each ion has the lowest form that any start reached. Other isomers weren't searched for, and may lie lower. The check that follows covers only the members that are marked as within it. On 16 measured thresholds of dissociative ionisation (of halomethanes, three hydrides and three carbonyls), ωB97M-V is off by a mean of 0.25 eV (2.1%), which passes the limit of 3% that was set beforehand, as do its trends."], "members": [{"member": "e⁻ + Cr(CO)4(PF3) → Cr(CO)3(PF3)⁺ + CO + 2 e⁻", "note": "The methods disagree on the spin of Cr(CO)3(PF3)⁺: the quartet is lower in PBE0-D3(BJ) and r²SCAN-D4, by up to 0.11 eV. The relaxed Cr(CO)3(PF3)⁺ is taken as the sextet in every method. ωB97M-V lies 0.77 eV outside the other functionals' range for this value, so the main value is unsure. In smaller compounds of transition metals where it did so, CCSD(T) usually lay towards the others.", "ωB97M-V": 7.91, "PBE0-D3(BJ)": 8.67, "r²SCAN-D4": 9.52, "B2GP-PLYP-D3(BJ)": 9.81}, {"member": "e⁻ + Mo(CO)4(PF3) → Mo(CO)3(PF3)⁺ + CO + 2 e⁻", "note": "ωB97M-V lies 0.53 eV outside the other functionals' range for this value, so the main value is unsure. In smaller compounds of transition metals where it did so, CCSD(T) usually lay towards the others.", "ωB97M-V": 9.36, "PBE0-D3(BJ)": 9.88, "r²SCAN-D4": 10.02, "B2GP-PLYP-D3(BJ)": 10.03}, {"member": "e⁻ + W(CO)4(PF3) → W(CO)3(PF3)⁺ + CO + 2 e⁻", "note": "ωB97M-V lies 0.54 eV outside the other functionals' range for this value, so the main value is unsure. In smaller compounds of transition metals where it did so, CCSD(T) usually lay towards the others.", "ωB97M-V": 9.76, "PBE0-D3(BJ)": 10.29, "r²SCAN-D4": 10.44, "B2GP-PLYP-D3(BJ)": 10.36}, {"member": "e⁻ + Fe(CO)4(PF3) → Fe(CO)3(PF3)⁺ + CO + 2 e⁻", "note": "The methods disagree on the spin of Fe(CO)3(PF3)⁺: the quartet is lower in ωB97M-V, by up to 0.05 eV. The relaxed Fe(CO)3(PF3)⁺ is taken as the doublet in every method. ωB97M-V lies 0.48 eV outside the other functionals' range for this value, so the main value is unsure. In smaller compounds of transition metals where it did so, CCSD(T) usually lay towards the others. Its own record has more doubts.", "ωB97M-V": 8.5, "PBE0-D3(BJ)": 8.98, "r²SCAN-D4": 9.63, "B2GP-PLYP-D3(BJ)": 11.06}, {"member": "e⁻ + Ru(CO)4(PF3) → Ru(CO)3(PF3)⁺ + CO + 2 e⁻", "note": "ωB97M-V lies 0.41 eV outside the other functionals' range for this value, so the main value is unsure. In smaller compounds of transition metals where it did so, CCSD(T) usually lay towards the others.", "ωB97M-V": 8.65, "PBE0-D3(BJ)": 9.05, "r²SCAN-D4": 9.3, "B2GP-PLYP-D3(BJ)": 9.38}], "agreement": {"margin": 0.05, "all methods": {"on_each_member's_sign": {"agree": 5, "disagree": 0}, "on_each_pair's_order": {"agree": 6, "disagree": 4}}, "PBE0-D3(BJ) against ωB97M-V": {"on_each_member's_sign": {"agree": 5, "disagree": 0}, "on_each_pair's_order": {"agree": 10, "disagree": 0}, "mean_difference": 0.538, "mean_absolute_difference_as_percent_of_the_mean_size": 6.1, "mean_absolute_difference_in_changes_between_members_as_percent_of_their_mean_size": 16.9}, "r²SCAN-D4 against ωB97M-V": {"on_each_member's_sign": {"agree": 5, "disagree": 0}, "on_each_pair's_order": {"agree": 8, "disagree": 2}, "mean_difference": 0.946, "mean_absolute_difference_as_percent_of_the_mean_size": 10.7, "mean_absolute_difference_in_changes_between_members_as_percent_of_their_mean_size": 52.4}, "B2GP-PLYP-D3(BJ) against ωB97M-V": {"on_each_member's_sign": {"agree": 5, "disagree": 0}, "on_each_pair's_order": {"agree": 6, "disagree": 4}, "mean_difference": 1.29, "mean_absolute_difference_as_percent_of_the_mean_size": 14.6, "mean_absolute_difference_in_changes_between_members_as_percent_of_their_mean_size": 112.9}}}, {"quantity": "the threshold at 0 K of dissociative attachment, with the electron on what remains, in eV", "methods_and_checks": ["A threshold is the least energy that an electron has to bring for the parts at rest, with no barrier or resonance calculated, and a negative one means that the step gives out energy. Single points in PySCF, in a triple-zeta basis with diffuse functions (quadruple zeta for CCSD(T)), on ωB97X-D3(BJ) structures, with a shared spin–orbit shift and, unless the value is vertical, zero-point energy. A member may never have been made. Each ion has the lowest form that any start reached. Other isomers weren't searched for, and may lie lower. Thresholds of attachment aren't checked against measurements."], "members": [{"member": "e⁻ + Cr(CO)4(PF3) → Cr(CO)3(PF3)⁻ + CO", "ωB97M-V": -0.22, "PBE0-D3(BJ)": -0.2, "r²SCAN-D4": -0.27, "B2GP-PLYP-D3(BJ)": -0.19}, {"member": "e⁻ + Mo(CO)4(PF3) → Mo(CO)3(PF3)⁻ + CO", "ωB97M-V": -0.19, "PBE0-D3(BJ)": -0.13, "r²SCAN-D4": -0.2, "B2GP-PLYP-D3(BJ)": -0.15}, {"member": "e⁻ + W(CO)4(PF3) → W(CO)3(PF3)⁻ + CO", "ωB97M-V": -0.19, "PBE0-D3(BJ)": -0.1, "r²SCAN-D4": -0.14, "B2GP-PLYP-D3(BJ)": -0.1}, {"member": "e⁻ + Fe(CO)4(PF3) → Fe(CO)3(PF3)⁻ + CO", "note": "The double hybrid lies 1.66 eV outside the other functionals' range for this value. Either side may be wrong, as where one determinant describes a species badly. In the reference determinant of B2GP-PLYP-D3(BJ), Fe(CO)3(PF3)⁻ is a mixture of spins (⟨S²⟩ is 1.55, against 0.75 for a pure doublet), which makes B2GP-PLYP-D3(BJ) less sure.", "ωB97M-V": -0.82, "PBE0-D3(BJ)": -0.76, "r²SCAN-D4": -0.81, "B2GP-PLYP-D3(BJ)": 0.9}, {"member": "e⁻ + Ru(CO)4(PF3) → Ru(CO)3(PF3)⁻ + CO", "ωB97M-V": -0.6, "PBE0-D3(BJ)": -0.59, "r²SCAN-D4": -0.69, "B2GP-PLYP-D3(BJ)": -0.67}], "agreement": {"margin": 0.05, "all methods": {"on_each_member's_sign": {"agree": 4, "disagree": 1}, "on_each_pair's_order": {"agree": 3, "disagree": 4, "too_close_to_tell": 3}}, "PBE0-D3(BJ) against ωB97M-V": {"on_each_member's_sign": {"agree": 5, "disagree": 0}, "on_each_pair's_order": {"agree": 7, "disagree": 0, "too_close_to_tell": 3}, "mean_difference": 0.048, "mean_absolute_difference_as_percent_of_the_mean_size": 11.9, "mean_absolute_difference_in_changes_between_members_as_percent_of_their_mean_size": 12.0}, "r²SCAN-D4 against ωB97M-V": {"on_each_member's_sign": {"agree": 5, "disagree": 0}, "on_each_pair's_order": {"agree": 7, "disagree": 0, "too_close_to_tell": 3}, "mean_difference": -0.018, "mean_absolute_difference_as_percent_of_the_mean_size": 10.4, "mean_absolute_difference_in_changes_between_members_as_percent_of_their_mean_size": 20.4}, "B2GP-PLYP-D3(BJ) against ωB97M-V": {"on_each_member's_sign": {"agree": 4, "disagree": 1}, "on_each_pair's_order": {"agree": 3, "disagree": 4, "too_close_to_tell": 3}, "mean_difference": 0.362, "mean_absolute_difference_as_percent_of_the_mean_size": 96.5, "mean_absolute_difference_in_changes_between_members_as_percent_of_their_mean_size": 218.0}}}]}